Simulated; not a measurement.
{"what": "The passage of one Li atom through monolayer 1T-HfSe₂ with no defect.", "series": ["Metals through monolayer 1T-HfSe₂ with no defect (the metal changes)", "Li through openings in monolayer 1T-HfSe₂ (the opening changes)", "Li through sheets with no defect (the sheet changes)"], "method": "Plane-wave PAW DFT in our DFT code, with a smooth cutoff about 450 eV, Gaussian smearing of 0.01 eV, a dipole correction and a search for lower electronic states at each minimum and top. Structures, and every value that names no other method, are from r²SCAN+rVV10 on Γ alone, at its own lattice constant. The values of HSE06+rVV10, rev-vdW-DF2, RPBE are single points at those structures, and not their own minima or saddles. HSE06's rVV10 has our DFT code's own fitted damping. RPBE has no dispersion. Each value under energies includes the change that r²SCAN+rVV10 gave on a Γ-centred 3×3 k-mesh. The periodic cell is neutral, with one guest, and the sheet free-standing, with no substrate, metal film or field. Energies are static, with no zero-point or thermal terms, and with collinear spin and no spin–orbit coupling.", "search": "The learned potential PET-MAD-S 1.6 proposed the structures: it dropped the atom on up to ten spots of each face (or of one, where they're alike) and put it at 16 random places in the sheet, all within 2.5 Å of the cell's middle, and relaxed 12 ways through, of which 1 had its minima relaxed in DFT. The minima and tops given here were then relaxed in r²SCAN+rVV10, with every atom free and the cell fixed, the tops by a climbing elastic band. The atom was also dropped on any of the usual sites that those lacked in r²SCAN+rVV10 itself. The path is the lowest over all those hops, which may be joined through copies by symmetry. Hops that looked far lower than the highest weren't climbed. No path was tried on which the atom stays behind in place of one of the sheet's, so a lower route may exist. The landings and the path were chosen on the coarser k-mesh. In choosing the deepest minimum, one more within 0.15 eV of the lowest was also compared on the finer one.", "lab_check": "The barriers are unchecked, as we found no measured one for a metal's passage through a known opening. Against related measurements, mostly on supported sheets or bulk crystals, r²SCAN+rVV10 missed two of our marks. Taking a top under the free atom's energy plus 0.3 eV as passable, it gave 4 of 5 reported outcomes (3 of them inferred with DFT's help), but not the only one that was blocked, Au at bilayer silica. For K on graphene it gave a binding 46% (0.46 eV) stronger, and a height just over 7% lower, than those on graphite, against marks of 25% and 7%. It met our marks on 6 bond lengths in graphene's holes (1.2% off on average; 4 are EXAFS fits of N-doped carbon powders) and on adatoms' sites and magnetism (5 of 6 right, but not Co's site).", "known_errors": "The search can miss a lower path or minimum. A second one, with other random starts and twice the effort, moved 5 of 58 random cases' barriers by over 0.1 eV: one down by 0.4 eV (53%), and four up by 8 to 14%. Another learned potential led DFT to a barrier over 0.1 eV lower in 2 of 27 (by 4 to 5%), and to such a deeper minimum in 1 of 28 (by 7% of its binding). Cells about twice as large moved 10 barriers by 0.05 eV on average (1.5% of their mean, but 45% of the smallest), and their binding energies by up to 7%, though the cases that depend most on the k-mesh weren't among them. In 4 cases VASP, on the same structures, differed by up to 0.02 eV in the barrier (at most 8%) and up to 0.13 eV in the binding energy (29% of that one).", "definitions": "A minimum counts if the guest has pulled none of the sheet's atoms from its place, or else only where no other was found. A landing is the lowest such one that an atom dropped from that side relaxed into, which can lie within the sheet, or at which the proposed paths stopped at over 2.1 Å from the middle on that side, if the way from there has the same top. A barrier is the path's top over that landing, so it leaves out the energy to get away again afterwards. The binding energy is the free atom's and the empty sheet's, less that of the deepest minimum that counts, which needn't lie on the path. A height is over the sheet's middle plane, as that lies about the atom. The solid metal is bcc Li.", "doubts": ["Some of these results are doubtful; see the notes after them."], "empty_sheet": {"cell": "Hf16Se32", "unstrained_lattice_constant_A": 3.755, "faces_are_alike": true, "widest_straight_channel_radius_to_the_nuclei_A": 1.24, "cell_moment_muB": {"r²SCAN+rVV10": 0.0, "HSE06+rVV10": 0.0, "rev-vdW-DF2": 0.0, "RPBE": 0.0}, "highest_filled_and_lowest_empty_level_from_the_upper_vacuum_eV": {"r²SCAN+rVV10": [-5.88, -4.96], "HSE06+rVV10": [-6.13, -4.84]}}, "free_atom_moment_muB": {"r²SCAN+rVV10": 1.0, "HSE06+rVV10": 1.0, "rev-vdW-DF2": 1.0, "RPBE": 1.0}, "energies": {"barrier_from_above_eV": {"r²SCAN+rVV10": 3.41, "HSE06+rVV10": 3.36, "rev-vdW-DF2": 2.97, "RPBE": 2.93}, "binding_energy_eV": {"r²SCAN+rVV10": 2.69, "HSE06+rVV10": 2.63, "rev-vdW-DF2": 2.67, "RPBE": 2.44}, "top_over_the_free_atom_eV": {"r²SCAN+rVV10": 0.72, "HSE06+rVV10": 0.73, "rev-vdW-DF2": 0.31, "RPBE": 0.49}, "deepest_minimum_over_the_solid_metal_eV": {"r²SCAN+rVV10": -1.06}, "top_over_the_solid_metal_eV": {"r²SCAN+rVV10": 2.34}}, "agreement": {"barrier_from_above": "The 4 functionals span 0.48 eV (14% of r²SCAN+rVV10's value), and agree on the sign.", "binding_energy": "The 4 functionals span 0.25 eV (9% of r²SCAN+rVV10's value), and agree on the sign.", "top_over_the_free_atom": "The 4 functionals span 0.42 eV (58% of r²SCAN+rVV10's value), and agree on the sign."}, "rates": {"about": "log₁₀ of the passages a second of an atom at the upper landing, by Arrhenius's law with an assumed, and not calculated, attempt frequency of 10¹³ per second. It leaves out getting away on the far side, and the atom's leaving by easier ways.", "at_100_C": {"r²SCAN+rVV10": -33.1, "HSE06+rVV10": -32.4, "rev-vdW-DF2": -27.1, "RPBE": -26.6, "spread_in_decades": 6.5}, "at_400_C": {"r²SCAN+rVV10": -12.5, "HSE06+rVV10": -12.2, "rev-vdW-DF2": -9.2, "RPBE": -8.9, "spread_in_decades": 3.6}}, "landing_from_above": {"height_A": 2.78, "nearest_neighbours_A": {"Se": [2.48, 2.49, 2.49]}, "guest_hirshfeld_moment_muB": 0.0, "guest_bader_charge_e": 0.91, "largest_move_of_a_sheet_atom_A": 0.07, "cell_moment_muB": {"r²SCAN+rVV10": 1.0, "HSE06+rVV10": 1.0, "rev-vdW-DF2": 1.0, "RPBE": 1.0}, "about_the_moments": "On the finer k-mesh r²SCAN+rVV10 gives the cell 0.34 μB, so these moments, and the splitting of any levels, come partly from the coarser one.", "highest_filled_and_lowest_empty_level_from_the_upper_vacuum_eV": {"r²SCAN+rVV10": [-4.63, -4.56], "HSE06+rVV10": [-4.68, -4.45]}}, "top_of_the_path": {"height_A": 0.02, "nearest_neighbours_A": {"Se": [2.27, 2.44, 2.44], "Hf": [2.44, 2.71, 2.71]}, "guest_hirshfeld_moment_muB": 0.0, "guest_bader_charge_e": 0.83, "sheet_bonds_opened": ["Hf–Se from 2.67 to 4.46 Å"], "largest_move_of_a_sheet_atom_A": 1.03, "cell_moment_muB": {"r²SCAN+rVV10": 1.0, "HSE06+rVV10": 1.0, "rev-vdW-DF2": 1.0, "RPBE": 1.0}, "about_the_moments": "On the finer k-mesh r²SCAN+rVV10 gives the cell 0.33 μB, so these moments, and the splitting of any levels, come partly from the coarser one.", "highest_filled_and_lowest_empty_level_from_the_upper_vacuum_eV": {"r²SCAN+rVV10": [-5.06, -4.91], "HSE06+rVV10": [-5.12, -4.8]}, "energy_of_bending_the_sheet_alone_eV": 2.09}, "path": {"about": "From above to below, in r²SCAN+rVV10, without the finer mesh. Energies count from the landing from above, and the images' include the smearing's entropy.", "steps": [{"minimum_eV": 0.0, "height_A": 2.78, "nearest_neighbours_A": {"Se": [2.48, 2.49, 2.49]}}, {"hop": "climbed", "top_eV": 2.96, "images_height_A": [2.78, 3.11, 2.89, 2.33, 1.31, 0.02, -1.24, -2.31, -2.78], "images_eV": [0.0, 0.2, 0.35, 1.02, 2.1, 2.96, 1.67, 0.29, 0.0], "images_cell_moment_muB": [1.0, 1.0, 1.0, 1.0, 1.0, 1.0, 1.0, 1.0, 1.0]}, {"minimum_eV": 0.0, "height_A": -2.78, "nearest_neighbours_A": {"Se": [2.48, 2.49, 2.49]}}]}, "structures": {"about": "Cartesian positions in Å, from r²SCAN+rVV10, of the guest and of 24 of the sheet's atoms about its way.", "cell": [[15.019, 0.0, 0.0], [-7.51, 13.007, 0.0], [0.0, 0.0, 17.0]], "empty": ["Hf -0.94 1.63 0.00", "Se 0.94 0.54 1.56", "Se -0.94 -0.54 -1.55", "Se -0.94 3.79 1.56", "Se -2.82 2.71 -1.56", "Hf 2.82 -4.88 0.00", "Hf 0.94 -1.63 0.00", "Se 2.82 -2.71 1.55", "Se 0.94 -3.79 -1.56", "Hf 2.81 1.63 0.00", "Se 4.69 0.54 1.56", "Se 2.82 -0.54 -1.56", "Hf 0.94 4.88 0.00", "Se 2.82 3.79 1.55", "Se 0.94 2.71 -1.56", "Hf 4.69 -1.62 0.00", "Se 4.69 2.71 -1.56", "Hf -4.69 1.62 0.00", "Se -2.82 0.54 1.56", "Se -4.69 -0.54 -1.56", "Hf -0.94 -4.88 0.00", "Hf -2.82 -1.62 0.00", "Se -0.94 -2.71 1.56", "Se -2.82 -3.79 -1.55"], "landing_from_above": ["Li -0.94 -0.54 2.76", "Hf -0.93 1.66 -0.06", "Se 0.95 0.55 1.55", "Se -0.93 -0.54 -1.56", "Se -0.94 3.78 1.54", "Se -2.83 2.71 -1.56", "Hf 2.83 -4.88 0.00", "Hf 0.97 -1.65 -0.07", "Se 2.80 -2.70 1.54", "Se 0.93 -3.81 -1.56", "Hf 2.85 1.65 -0.01", "Se 4.68 0.53 1.58", "Se 2.83 -0.52 -1.57", "Hf 0.94 4.89 0.00", "Se 2.81 3.79 1.58", "Se 0.96 2.71 -1.57", "Hf 4.70 -1.62 0.00", "Se 4.72 2.72 -1.54", "Hf -4.74 1.65 -0.01", "Se -2.82 0.54 1.56", "Se -4.70 -0.52 -1.57", "Hf -0.94 -4.93 -0.01", "Hf -2.85 -1.64 -0.07", "Se -0.94 -2.72 1.56", "Se -2.80 -3.81 -1.57"], "top_of_the_path": ["Li 0.94 -0.02 0.15", "Hf -0.97 1.88 0.49", "Se 0.94 1.09 2.13", "Se -0.85 -0.40 -1.46", "Se -1.00 4.08 1.80", "Se -2.73 2.70 -1.39", "Hf 2.90 -5.05 -0.18", "Hf 0.94 -2.27 -0.81", "Se 2.60 -2.77 1.18", "Se 0.94 -4.32 -2.11", "Hf 2.85 1.88 0.49", "Se 4.72 0.42 1.64", "Se 2.73 -0.40 -1.46", "Hf 0.94 5.03 0.10", "Se 2.88 4.08 1.80", "Se 0.94 2.64 -1.20", "Hf 4.65 -1.61 -0.08", "Se 4.60 2.70 -1.39", "Hf -4.69 1.61 0.09", "Se -2.84 0.42 1.64", "Se -4.67 -0.50 -1.56", "Hf -1.02 -5.05 -0.18", "Hf -2.78 -1.61 -0.08", "Se -0.72 -2.77 1.18", "Se -2.85 -3.79 -1.69"]}, "notes_on_the_results": {"doubts": ["The finer k-mesh moved r²SCAN+rVV10's barrier from 2.96 to 3.41 eV, so it probably depends on the cell's size too. On that mesh the guest leaves a band partly filled, which at this coverage costs an energy that a lone atom wouldn't pay."]}, "run_times": ["relaxation with r²SCAN+rVV10 in our DFT code (3 atoms): 8 s on 8 vCPUs (AMD EPYC).", "starting structures, relaxed by the learned potential PET-MAD-S 1.6 (48 atoms): 27 s on 4 vCPUs (AMD EPYC).", "r²SCAN+rVV10 relaxations in our DFT code, with searches for lower electronic states, 6 runs (48 to 49 atoms): 54 to 274 s each on 16 vCPUs (AMD EPYC).", "a search for resting places and paths, by the learned potential PET-MAD-S 1.6 (49 atoms): 1,264 s on 8 vCPUs (AMD EPYC).", "r²SCAN+rVV10 climbing elastic band in our DFT code, with a search for lower electronic states at its top (49 atoms): 1,828 s on 16 vCPUs (Intel Xeon).", "single points in our DFT code, with searches for lower electronic states, by r²SCAN+rVV10, rev-vdW-DF2, RPBE, 5 runs (1 to 49 atoms): 48 to 931 s each on 16 vCPUs (AMD EPYC, Intel Xeon 6975P-C).", "HSE06+rVV10 single point in our DFT code, started from r²SCAN+rVV10's, with searches for lower electronic states, 4 runs (1 to 49 atoms): 12 to 45 s each on one H200.", "single points in our DFT code, with searches for lower electronic states, by r²SCAN+rVV10 (48 atoms): 54 s on 16 vCPUs (AMD EPYC).", "r²SCAN+rVV10 relaxation of the solid metal in our DFT code (1 atoms): 15 s on 8 vCPUs (AMD EPYC)."]}